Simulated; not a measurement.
{"material": "amorphous Si₁O₀.₄₄N₁.₀₄ on monolayer MoS₂", "family": "amorphous insulators on monolayer channels", "design": {"channel": "MoS2", "host": "Si", "guest": null, "share": 0.5, "nitrogen": 0.7}, "what": "one periodic stack of amorphous Si₁O₀.₄₄N₁.₀₄ and monolayer MoS₂, with two interfaces", "formula": "Mo12H8N60O26S24Si56", "method": "A stack is periodic, with one perfect trigonal prismatic sheet of 12 formula units between the two faces of a film of the insulator. The film was melted and quenched alone by the learned potential PET-MAD, with every mass set to 25 u, and four hydrogens on each face, which extra anions balance (two H₂O in an oxide). Restraints kept it within 21 Å, the anions apart, and each hydrogen on an anion near its face. That potential, with D3's dispersion, laid the sheet on the film and set the stack's height. Then r²SCAN+rVV10 relaxed its atoms for up to about eight steps at Γ, and r²SCAN at one other k-point lined up the sheet and the film's middle by the potentials at their atoms. The insulator's edges are medians over 5 cells of the glass alone, which PET-MAD quenched and r²SCAN relaxed. They are from PBE0 with 1/ε∞ of exact exchange, in one snapshot of PET-MAD's zero-point and 300 K vibrations. The sheet is cut from the 2H crystal, as r²SCAN+rVV10 relaxes that. Its edges are the free sheet's in HSE06, each moved as spin–orbit coupling moves r²SCAN's. The code is our DFT code, but for the crystal, the spin–orbit shifts and the glass's ε∞, which are VASP's.", "check_against_measurements": {"summary": "This method failed its check, against 20 barriers for holes by photoemission on MoS₂ and WS₂ of one or more layers. A change of insulator was 1.31 eV off (root mean square), where 0.5 was allowed and predicting no change gives 1.28. The values were 1.0 eV off, and the worst, one each of TiO₂ and ZnO, 2.5 eV. Three changes of channel on silica were 0.95 eV off, against 0.57. Six conduction edges by internal photoemission were from 0.4 eV too low to 1.4 eV too high. These figures are from before hydrogen was tethered to the anions in the melt. The channel's gap, which the barrier for electrons subtracts, is unchecked, as are the density, the permittivity and the bonds.", "properties": {}}, "caveats": ["The barriers rest on the dipoles of the film's faces, which the potential and the assumed amount of hydrogen set, and the standard errors leave that out. The potential feels no long-range field, and nothing keeps a film unpolarised. So a stack's barriers are for the film's middle, between faces whose own can differ by 2 eV. An insulator that is grown on a sheet may meet it quite differently, and its screening of the sheet's gap isn't included.", "A stack has a gap if r²SCAN gives it over 0.3 eV at its one k-point. The others are averaged in, and the mean is unsound if they are the majority.", "By our own rule, a cell is partly crystallised if its cations' strongest Bragg peak is over half a perfect crystal's. Glassy ones have 0.15 to 0.4 of it, and some lie between.", "The hybrid's gaps of these glasses can miss those of real films by about 2 eV either way. Silica's is 9.9 eV against a measured 8.9 (Afanas'ev and Stesmans, 2000).", "The quick quench leaves defects in some films, such as molecules of water, or silicon with under four anions."], "this_stack": {"electron_barrier_ev": null, "hole_barrier_ev": null, "r2scan_gap_at_one_k_point_ev": 0.129}, "mean_of_all_stacks": {"electron_barrier_ev": null, "hole_barrier_ev": null, "percent_with_a_gap": 43.75}, "partly_crystallised": false, "strongest_bragg_peak_of_the_cations": 0.197, "closest_pair_across_without_hydrogen": {"atoms": "S–O", "angstrom": 2.54}, "hydrogens_on_no_anion": 0, "oxygens_with_two_or_more_hydrogens": 0, "silicons_with_under_four_anions": 6, "quench_ps": 13.8, "structure_from_learned_potential": {"lattice_angstrom": [[11.0, 0.0, 0.0], [-5.5, 9.526, 0.0], [0.0, 0.0, 25.607]], "sites_fractional": [["Mo", 0.1865, 0.6803, 0.0626], ["S", 0.8561, 0.3518, 0.0047], ["S", 0.8476, 0.3471, 0.129], ["Mo", 0.3521, 0.0112, 0.0592], ["S", 0.0185, 0.6782, 0.0021], ["S", 0.0217, 0.685, 0.1233], ["Mo", 0.1881, 0.1803, 0.0605], ["S", 0.8526, 0.8473, 0.9996], ["S", 0.8524, 0.8466, 0.1213], ["Mo", 0.3537, 0.5143, 0.0612], ["S", 0.0203, 0.1831, 0.0026], ["S", 0.0209, 0.1767, 0.1229], ["Mo", 0.5195, 0.8461, 0.0607], ["S", 0.1823, 0.5112, 0.0027], ["S", 0.1907, 0.516, 0.124], ["Mo", 0.5215, 0.3489, 0.0595], ["S", 0.1854, 0.0126, 0.999], ["S", 0.186, 0.0129, 0.1198], ["Mo", 0.6861, 0.6816, 0.0603], ["S", 0.3546, 0.3485, 0.9999], ["S", 0.3548, 0.3473, 0.1209], ["Mo", 0.8523, 0.0119, 0.061], ["S", 0.5183, 0.6799, 0.9998], ["S", 0.5201, 0.6811, 0.1214], ["Mo", 0.6909, 0.1802, 0.0621], ["S", 0.351, 0.8429, 1.0], ["S", 0.3554, 0.8501, 0.1219], ["Mo", 0.8536, 0.5159, 0.0645], ["S", 0.5244, 0.1803, 0.9994], ["S", 0.5218, 0.1805, 0.1173], ["Mo", 0.0182, 0.8464, 0.0606], ["S", 0.6918, 0.5159, 0.0006], ["S", 0.682, 0.515, 0.1214], ["Mo", 0.0195, 0.348, 0.065], ["S", 0.6875, 0.0141, 0.0002], ["S", 0.6864, 0.0103, 0.1219], ["Si", 0.5629, 0.347, 0.6786], ["O", 0.187, 0.7139, 0.5674], ["Si", 0.1454, 0.9599, 0.414], ["Si", 0.2391, 0.6092, 0.5897], ["Si", 0.5824, 0.1728, 0.4207], ["Si", 0.1897, 0.2538, 0.3], ["O", 0.9355, 0.9706, 0.597], ["O", 0.4484, 0.6889, 0.2758], ["O", 0.1187, 0.2416, 0.5221], ["N", 0.7699, 0.6855, 0.5544], ["Si", 0.6971, 0.8595, 0.7342], ["Si", 0.161, 0.7667, 0.288], ["N", 0.3098, 0.0124, 0.5566], ["Si", 0.2536, 0.502, 0.8638], ["N", 0.1595, 0.2606, 0.6621], ["N", 0.5258, 0.2969, 0.3993], ["Si", 0.0387, 0.3056, 0.6568], ["N", 0.5698, 0.0657, 0.7765], ["N", 0.7166, 0.5917, 0.4481], ["N", 0.4063, 0.2014, 0.6561], ["N", 0.1773, 0.0653, 0.7197], ["Si", 0.347, 0.4667, 0.3868], ["O", 0.6794, 0.7781, 0.8531], ["O", 0.7113, 0.8352, 0.4232], ["Si", 0.5315, 0.699, 0.8163], ["N", 0.6656, 0.4388, 0.6238], ["Si", 0.0703, 0.1227, 0.4779], ["N", 0.937, 0.0441, 0.8751], ["N", 0.1489, 0.7236, 0.8207], ["O", 0.334, 0.9247, 0.7415], ["O", 0.9202, 0.9168, 0.2461], ["N", 0.1586, 0.8756, 0.2373], ["Si", 0.6858, 0.3223, 0.5807], ["Si", 0.1742, 0.5286, 0.6986], ["N", 0.5852, 0.6571, 0.65], ["N", 0.4896, 0.4848, 0.5605], ["Si", 0.8775, 0.9363, 0.4323], ["Si", 0.9207, 0.2657, 0.4205], ["Si", 0.4643, 0.8978, 0.7517], ["N", 0.967, 0.8731, 0.3947], ["N", 0.1842, 0.8749, 0.4616], ["Si", 0.7878, 0.5798, 0.5066], ["N", 0.5833, 0.1493, 0.6094], ["O", 0.9313, 0.8854, 0.7942], ["O", 0.2877, 0.6535, 0.8904], ["N", 0.4367, 0.7875, 0.8044], ["Si", 0.0772, 0.6946, 0.7585], ["Si", 0.487, 0.5659, 0.7086], ["N", 0.8742, 0.1652, 0.6424], ["N", 0.1527, 0.6048, 0.2837], ["N", 0.5332, 0.2422, 0.8335], ["N", 0.3185, 0.833, 0.3219], ["Si", 0.8327, 0.9192, 0.8338], ["Si", 0.163, 0.515, 0.4074], ["Si", 0.7229, 0.099, 0.8062], ["N", 0.7276, 0.4075, 0.5204], ["O", 0.9966, 0.6491, 0.403], ["O", 0.9226, 0.2725, 0.9074], ["O", 0.4081, 0.5446, 0.8387], ["N", 0.5574, 0.869, 0.7024], ["Si", 0.9167, 0.7054, 0.3664], ["Si", 0.2681, 0.0562, 0.2455], ["N", 0.1744, 0.1312, 0.2625], ["O", 0.4001, 0.7241, 0.6091], ["O", 0.1832, 0.635, 0.4489], ["Si", 0.4239, 0.5606, 0.5284], ["N", 0.7565, 0.9753, 0.7868], ["N", 0.259, 0.527, 0.5364], ["Si", 0.9175, 0.8556, 0.5544], ["N", 0.5988, 0.6847, 0.7565], ["N", 0.0514, 0.8078, 0.7221], ["N", 0.9353, 0.5258, 0.8906], ["N", 0.7978, 0.2537, 0.5604], ["Si", 0.7705, 0.3214, 0.2233], ["N", 0.6812, 0.3309, 0.7232], ["O", 0.6481, 0.1561, 0.2198], ["N", 0.8528, 0.9184, 0.6985], ["N", 0.0139, 0.3974, 0.3721], ["Si", 0.8483, 0.998, 0.6406], ["Si", 0.3211, 0.6799, 0.3106], ["O", 0.3846, 0.158, 0.1998], ["Si", 0.147, 0.3919, 0.4983], ["N", 0.9494, 0.1206, 0.4287], ["N", 0.9891, 0.3703, 0.4779], ["Si", 0.511, 0.0849, 0.8543], ["N", 0.8783, 0.4081, 0.2744], ["N", 0.9499, 0.9486, 0.4951], ["Si", 0.313, 0.7878, 0.8504], ["Si", 0.3275, 0.0138, 0.492], ["Si", 0.3402, 0.2055, 0.3923], ["N", 0.1909, 0.3363, 0.8929], ["N", 0.7595, 0.5517, 0.3448], ["Si", 0.5879, 0.2315, 0.7755], ["N", 0.0097, 0.3806, 0.7135], ["N", 0.275, 0.9211, 0.6443], ["Si", 0.6306, 0.4771, 0.3938], ["N", 0.4847, 0.0924, 0.4714], ["Si", 0.4007, 0.0053, 0.3381], ["O", 0.3306, 0.5533, 0.7132], ["O", 0.1786, 0.668, 0.7184], ["Si", 0.615, 0.6704, 0.4391], ["N", 0.6489, 0.3739, 0.2423], ["N", 0.3765, 0.9457, 0.8769], ["Si", 0.9759, 0.8077, 0.2526], ["Si", 0.0186, 0.2034, 0.8951], ["N", 0.1372, 0.489, 0.6332], ["N", 0.0936, 0.3272, 0.2805], ["N", 0.453, 0.3967, 0.7098], ["Si", 0.6301, 0.5725, 0.5989], ["Si", 0.0265, 0.5514, 0.8351], ["Si", 0.4039, 0.0782, 0.6158], ["Si", 0.7805, 0.5068, 0.28], ["Si", 0.5235, 0.1986, 0.2364], ["O", 0.9567, 0.6378, 0.5001], ["N", 0.8435, 0.644, 0.2359], ["Si", 0.5489, 0.7965, 0.6402], ["N", 0.0103, 0.7528, 0.3114], ["Si", 0.9981, 0.9289, 0.735], ["O", 0.0371, 0.8251, 0.5754], ["N", 0.2342, 0.4229, 0.4397], ["Si", 0.7243, 0.1165, 0.6038], ["Si", 0.8706, 0.3813, 0.7438], ["Si", 0.2798, 0.2324, 0.6872], ["N", 0.2806, 0.0372, 0.3699], ["N", 0.757, 0.2431, 0.4371], ["N", 0.936, 0.5353, 0.7766], ["N", 0.2934, 0.3092, 0.3538], ["N", 0.2992, 0.5802, 0.3631], ["O", 0.1109, 0.4621, 0.8306], ["O", 0.5079, 0.6716, 0.4826], ["Si", 0.0813, 0.6985, 0.458], ["Si", 0.2196, 0.9363, 0.7045], ["Si", 0.1911, 0.8565, 0.5866], ["O", 0.8244, 0.2621, 0.7903], ["O", 0.6723, 0.0998, 0.8669], ["N", 0.5218, 0.5493, 0.3915], ["N", 0.2136, 0.1259, 0.446], ["Si", 0.0326, 0.4362, 0.304], ["N", 0.6821, 0.9395, 0.609], ["N", 0.4174, 0.0962, 0.2836], ["O", 0.5489, 0.0694, 0.3692], ["Si", 0.819, 0.3202, 0.4995], ["H", 0.7808, 0.6267, 0.2046], ["H", 0.001, 0.0138, 0.2496], ["H", 0.4736, 0.7423, 0.2439], ["H", 0.0826, 0.3111, 0.2411], ["H", 0.2639, 0.3073, 0.8985], ["H", 0.8987, 0.4351, 0.9102], ["H", 0.8228, 0.2069, 0.9001], ["H", 0.8696, 0.5647, 0.8924]]}, "structure_after_r2scan": {"lattice_angstrom": [[11.0, 0.0, 0.0], [-5.5, 9.526, 0.0], [0.0, 0.0, 25.607]], "sites_fractional": [["Mo", 0.1917, 0.684, 0.061], ["S", 0.8613, 0.3552, 0.0039], ["S", 0.8515, 0.3505, 0.1284], ["Mo", 0.3579, 0.0159, 0.0576], ["S", 0.0239, 0.6821, 0.9999], ["S", 0.0276, 0.689, 0.122], ["Mo", 0.1938, 0.1845, 0.0592], ["S", 0.858, 0.8508, 0.9974], ["S", 0.8571, 0.8494, 0.12], ["Mo", 0.3578, 0.5169, 0.0596], ["S", 0.0258, 0.1867, 0.0006], ["S", 0.0264, 0.18, 0.1216], ["Mo", 0.5242, 0.8506, 0.0588], ["S", 0.1866, 0.5141, 0.0008], ["S", 0.196, 0.5199, 0.1228], ["Mo", 0.5261, 0.3514, 0.0579], ["S", 0.1909, 0.017, 0.997], ["S", 0.1917, 0.0165, 0.1184], ["Mo", 0.6913, 0.6849, 0.0585], ["S", 0.3597, 0.352, 0.9979], ["S", 0.3605, 0.3509, 0.12], ["Mo", 0.858, 0.0161, 0.0594], ["S", 0.5229, 0.6831, 0.9977], ["S", 0.5251, 0.685, 0.1199], ["Mo", 0.6934, 0.1831, 0.0603], ["S", 0.3555, 0.8469, 0.9979], ["S", 0.3601, 0.8534, 0.1206], ["Mo", 0.8584, 0.52, 0.063], ["S", 0.5288, 0.1835, 0.9968], ["S", 0.5259, 0.1833, 0.1158], ["Mo", 0.0244, 0.8509, 0.059], ["S", 0.6967, 0.5191, 0.9984], ["S", 0.6862, 0.5186, 0.1201], ["Mo", 0.0253, 0.3514, 0.0638], ["S", 0.6925, 0.018, 0.998], ["S", 0.6911, 0.0137, 0.1203], ["Si", 0.5606, 0.3424, 0.6793], ["O", 0.1779, 0.7044, 0.5703], ["Si", 0.1467, 0.9643, 0.4142], ["Si", 0.2377, 0.6049, 0.5914], ["Si", 0.5834, 0.1761, 0.4193], ["Si", 0.1905, 0.2572, 0.2991], ["O", 0.9353, 0.9688, 0.598], ["O", 0.451, 0.6914, 0.277], ["O", 0.1182, 0.2426, 0.5214], ["N", 0.7709, 0.6854, 0.5554], ["Si", 0.6952, 0.8569, 0.7357], ["Si", 0.1623, 0.7698, 0.287], ["N", 0.3199, 0.0003, 0.5578], ["Si", 0.2498, 0.498, 0.8647], ["N", 0.1564, 0.254, 0.6627], ["N", 0.5239, 0.2981, 0.3997], ["Si", 0.0375, 0.3013, 0.6581], ["N", 0.5659, 0.0624, 0.7793], ["N", 0.7154, 0.5912, 0.4487], ["N", 0.4037, 0.1963, 0.6569], ["N", 0.1753, 0.0628, 0.7219], ["Si", 0.3469, 0.4696, 0.3864], ["O", 0.6758, 0.7729, 0.8545], ["O", 0.7092, 0.8348, 0.423], ["Si", 0.528, 0.6952, 0.8175], ["N", 0.6628, 0.4345, 0.6246], ["Si", 0.0677, 0.1248, 0.4767], ["N", 0.932, 0.0355, 0.8787], ["N", 0.1459, 0.7198, 0.8222], ["O", 0.3319, 0.9222, 0.7433], ["O", 0.9243, 0.9235, 0.2448], ["N", 0.159, 0.8795, 0.2365], ["Si", 0.6838, 0.3194, 0.5816], ["Si", 0.1712, 0.5246, 0.7003], ["N", 0.5826, 0.6539, 0.6515], ["N", 0.4898, 0.4826, 0.5616], ["Si", 0.8754, 0.9369, 0.4318], ["Si", 0.9195, 0.2677, 0.4201], ["Si", 0.4618, 0.8944, 0.7533], ["N", 0.9668, 0.8741, 0.3946], ["N", 0.1857, 0.8772, 0.4616], ["Si", 0.7874, 0.58, 0.5075], ["N", 0.5842, 0.147, 0.6122], ["O", 0.9282, 0.8823, 0.7956], ["O", 0.2837, 0.6488, 0.8918], ["N", 0.4332, 0.7836, 0.8058], ["Si", 0.0737, 0.6905, 0.7598], ["Si", 0.4845, 0.5623, 0.7098], ["N", 0.8739, 0.1633, 0.642], ["N", 0.1543, 0.6081, 0.2838], ["N", 0.5301, 0.2385, 0.836], ["N", 0.3211, 0.8382, 0.3203], ["Si", 0.829, 0.9142, 0.8355], ["Si", 0.1625, 0.5176, 0.4072], ["Si", 0.7206, 0.096, 0.8081], ["N", 0.7292, 0.4083, 0.5218], ["O", 1.0, 0.6531, 0.4016], ["O", 0.9191, 0.267, 0.9078], ["O", 0.4046, 0.5408, 0.84], ["N", 0.5558, 0.8675, 0.7038], ["Si", 0.9174, 0.7082, 0.3658], ["Si", 0.269, 0.0602, 0.244], ["N", 0.1768, 0.1374, 0.2601], ["O", 0.399, 0.7226, 0.6097], ["O", 0.1827, 0.6366, 0.4492], ["Si", 0.4245, 0.5604, 0.5302], ["N", 0.7545, 0.9725, 0.7887], ["N", 0.259, 0.5264, 0.5372], ["Si", 0.9174, 0.8569, 0.5541], ["N", 0.595, 0.6816, 0.7578], ["N", 0.0482, 0.8045, 0.7238], ["N", 0.9278, 0.5212, 0.8913], ["N", 0.7911, 0.246, 0.5592], ["Si", 0.7719, 0.3253, 0.223], ["N", 0.6782, 0.3265, 0.7247], ["O", 0.6494, 0.1609, 0.2181], ["N", 0.8514, 0.9168, 0.6999], ["N", 0.0138, 0.4, 0.3715], ["Si", 0.8477, 0.9955, 0.6416], ["Si", 0.3227, 0.6841, 0.3107], ["O", 0.3861, 0.1602, 0.1978], ["Si", 0.1472, 0.3934, 0.4981], ["N", 0.9441, 0.1206, 0.4284], ["N", 0.9881, 0.3702, 0.4778], ["Si", 0.5074, 0.079, 0.8548], ["N", 0.8805, 0.4138, 0.2732], ["N", 0.9472, 0.9504, 0.4947], ["Si", 0.3102, 0.7842, 0.8519], ["Si", 0.3362, 0.9986, 0.4938], ["Si", 0.3377, 0.2072, 0.3922], ["N", 0.1879, 0.3312, 0.8932], ["N", 0.7594, 0.5537, 0.3446], ["Si", 0.5852, 0.2303, 0.7775], ["N", 0.0064, 0.3759, 0.7145], ["N", 0.2698, 0.9175, 0.6462], ["Si", 0.63, 0.4787, 0.3941], ["N", 0.4868, 0.09, 0.4693], ["Si", 0.4018, 0.0103, 0.3371], ["O", 0.3282, 0.55, 0.7145], ["O", 0.1753, 0.6641, 0.7197], ["Si", 0.6144, 0.6708, 0.4401], ["N", 0.6503, 0.3779, 0.2408], ["N", 0.3741, 0.9412, 0.8796], ["Si", 0.9764, 0.8116, 0.2518], ["Si", 0.0153, 0.198, 0.8952], ["N", 0.1364, 0.4846, 0.6349], ["N", 0.0924, 0.329, 0.2798], ["N", 0.45, 0.3924, 0.7102], ["Si", 0.6297, 0.5709, 0.6004], ["Si", 0.023, 0.5481, 0.8361], ["Si", 0.4044, 0.0718, 0.6184], ["Si", 0.7813, 0.5115, 0.2796], ["Si", 0.5243, 0.2028, 0.2353], ["O", 0.9558, 0.6377, 0.499], ["N", 0.841, 0.6491, 0.2356], ["Si", 0.5474, 0.7936, 0.6417], ["N", 0.0101, 0.7544, 0.3101], ["Si", 0.9961, 0.9267, 0.7365], ["O", 0.0428, 0.832, 0.5724], ["N", 0.2326, 0.4247, 0.4389], ["Si", 0.7233, 0.1127, 0.6044], ["Si", 0.8678, 0.3768, 0.7452], ["Si", 0.2775, 0.228, 0.6881], ["N", 0.2813, 0.0394, 0.3694], ["N", 0.7573, 0.2489, 0.4363], ["N", 0.9333, 0.5311, 0.7776], ["N", 0.2952, 0.3131, 0.3525], ["N", 0.2994, 0.5838, 0.363], ["O", 0.1065, 0.458, 0.832], ["O", 0.5095, 0.6718, 0.4845], ["Si", 0.0807, 0.7004, 0.4574], ["Si", 0.2167, 0.9334, 0.707], ["Si", 0.1896, 0.8512, 0.5882], ["O", 0.8214, 0.2593, 0.7925], ["O", 0.669, 0.0953, 0.8689], ["N", 0.5214, 0.5511, 0.392], ["N", 0.2066, 0.1302, 0.4424], ["Si", 0.0334, 0.4392, 0.3037], ["N", 0.6809, 0.9361, 0.6103], ["N", 0.4179, 0.1008, 0.2823], ["O", 0.5519, 0.0757, 0.3669], ["Si", 0.8181, 0.3205, 0.4997], ["H", 0.774, 0.6316, 0.2056], ["H", 0.0071, 0.0203, 0.2478], ["H", 0.4908, 0.7558, 0.2483], ["H", 0.0796, 0.3115, 0.2405], ["H", 0.2611, 0.3008, 0.8953], ["H", 0.8782, 0.4231, 0.9059], ["H", 0.8186, 0.2009, 0.9006], ["H", 0.8626, 0.5613, 0.89]]}, "definitions": "The barrier for holes is the channel's valence edge less the insulator's, and that for electrons is the insulator's conduction edge less the channel's. By our own rule, the glass's valence edge passes over one filled level for every 20 anions, which in oxides usually puts it 0.2 to 0.7 eV under the highest, and with nitrogen can put it further. Its conduction edge passes over up to as many empty levels that are spread over fewer than ten atoms.", "notes_on_the_results": {"why_null": "Most of this design's stacks have no gap, so charge can cross their interfaces and pin the line-up. The mean barriers are left null, as are those of each stack with no gap."}, "run_times": ["r²SCAN and HSE06 on the channel in our DFT code, 2 runs (3 to 12 atoms): 8 to 30 s each on 16 vCPUs (AMD EPYC, Intel Xeon).", "melt, quench and vibrations of the glass with PET-MAD, 6 runs (129 atoms): 2,822 to 3,154 s each on 4 vCPUs (AMD EPYC).", "r²SCAN relaxation of the glass in our DFT code, 5 runs (129 atoms): 83 to 142 s each on 16 vCPUs (AMD EPYC, Intel Xeon).", "levels of the glass in our DFT code, once with HSE06 and twice with dielectric-dependent PBE0, 5 runs (129 atoms): 141 to 441 s each on 16 vCPUs (AMD EPYC, Intel Xeon).", "r²SCAN relaxation of the glass in our DFT code, with no result: 363 s on 16 vCPUs (Intel Xeon).", "melt and quench of the film with PET-MAD, 16 runs (150 atoms): 1,749 to 3,215 s each on 4 vCPUs (AMD EPYC).", "relaxation of the sheet on the film with PET-MAD and D3, 16 runs (186 atoms): 266 to 916 s each on 4 vCPUs (AMD EPYC, Intel Xeon).", "r²SCAN+rVV10 relaxation of the stack in our DFT code, 16 runs (186 atoms): 59 to 168 s each on 16 vCPUs (AMD EPYC)."]}